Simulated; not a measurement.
{"formula": "Mg3ZrAu2", "space_group": "Pmc2_1", "property": "electric field gradients and quadrupole couplings", "method": {"name": "r²SCAN", "program": "dft", "known_error": "These runs use's own PAW data, which differ from the ground state's."}, "notes": ["The gradients are for atoms at rest. Vzz is the tensor's principal value of largest size. A coupling is the size of eQVzz/h, for the isotope's tabulated quadrupole moment Q (Stone, IAEA, INDC(NDS)-0833, 2021). A site's number counts its element's sites in the structure's order.", "Spin–orbit coupling is left out, which can move the gradients at and beside Au. In our tests it moved some heavy elements' by next to nothing, and Bi's in Bi₂Se₃ by over half."], "caution": "Some of these results are doubtful; see the notes after them.", "structure": {"cell": {"a": 4.61, "b": 8.464, "c": 5.918}, "sites": [["Mg", "2a", 0, 0.0463, 0], ["Mg", "2a", 0, 0.309, 0.3456], ["Mg", "2b", 0.5, 0.1724, 0.7182], ["Zr", "2b", 0.5, 0.4744, 0.0546], ["Au", "2a", 0, 0.3582, 0.8049], ["Au", "2b", 0.5, 0.1508, 0.2545]], "relaxed_in": "r²SCAN", "starting_structure": "a calculated one from the Alexandria database"}, "values": {"sites": {"Mg1": {"Vzz_1e21_V_per_m2": 0.64, "asymmetry": 0.48, "isotope": "25Mg", "quadrupole_coupling_size_MHz": 3.08, "highest_NQR_line_MHz": 0.887}, "Mg2": {"Vzz_1e21_V_per_m2": 1.12, "asymmetry": 0.92, "isotope": "25Mg", "quadrupole_coupling_size_MHz": 5.41, "highest_NQR_line_MHz": 1.45}, "Mg3": {"Vzz_1e21_V_per_m2": -1.5, "asymmetry": 0.5, "isotope": "25Mg", "quadrupole_coupling_size_MHz": 7.23, "highest_NQR_line_MHz": 2.08}, "Zr": {"Vzz_1e21_V_per_m2": 3.55, "asymmetry": 0.88, "isotope": "91Zr", "quadrupole_coupling_size_MHz": 15.1, "highest_NQR_line_MHz": 4.08}, "Au1": {"Vzz_1e21_V_per_m2": -22.3, "asymmetry": 0.74, "Vzz_axis": "along a", "isotope": "197Au", "quadrupole_coupling_size_MHz": 295, "highest_NQR_line_MHz": 161}, "Au2": {"Vzz_1e21_V_per_m2": 17.8, "asymmetry": 0.51, "Vzz_axis": "at 83° to its shortest bond (to Mg)", "isotope": "197Au", "quadrupole_coupling_size_MHz": 236, "highest_NQR_line_MHz": 123}}}, "ground_state": {"method": "r²SCAN", "program": "dft", "energy_above_hull_meV_per_atom": 39, "magnetic_order": "none"}, "notes_on_the_results": {"notes": ["By Löwdin's projections in the DFT code, Au1's d orbitals hold 9.69 electrons, and dxy + dx²−y² − (dxz + dyz)/2 − dz² is +0.05, with z along the axis of Vzz; Au2's d orbitals hold 9.79 electrons, and dxy + dx²−y² − (dxz + dyz)/2 − dz² is −0.02, with z along the axis of Vzz. These counts move charge from anions to cations, so they compare only between sites with like neighbours, and to about 0.03 electron. A positive imbalance makes Vzz more positive, but uneven p orbitals, which aren't counted, often outweigh it.", "The gradient at Au1 and Au2 is less sure than the known error says. Those of linear gold(I) were 11 to 38% too small, and those of square-planar gold(III) up to 1.9 mm/s off, most of all where the measured one is near zero.", "At Mg1, Mg2, Mg3 and Zr, a coarser mesh of k-points may change the gradient by up to a quarter, or by 0.04 × 10²¹ V/m² where it is small.", "Where the asymmetry is near 1, Vzz's sign and axis say little.", "The remaining notes are on the crystal's structure and ground state.", "Started from a learned potential's guess instead, DFT relaxes the crystal into another form, with space group Pmc2_1 and 19.72 Å³ per atom, which is 9 meV per atom lower, and which the energy above the hull doesn't count."]}, "run_times": {"this_property": ["r²SCAN single point with electric field gradients (12 atoms, 800 k-points): 2.8 min on 4 vCPUs (Intel Xeon).", "r²SCAN single point with electric field gradients on a coarser k-mesh as a check (12 atoms, 378 k-points): 90 s on 4 vCPUs (Intel Xeon).", "r²SCAN single point (12 atoms, 378 k-points): 61 s on 4 vCPUs (AMD EPYC).", "Together these used 21 vCPU-minutes."]}}